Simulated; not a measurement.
{"formula": "MgGa8", "space_group": "I4/mmm", "property": "plasma frequency and Fermi velocity", "method": {"name": "r²SCAN", "program": "The DFT code and BoltzTraP2 26.3.1", "known_error": "In our tests on 28 metals, its plasma frequencies missed the measured ones by 13% in the median and were mostly too high, most of all in the magnets Fe and FeSn, at 1.7 and 2.6 times the measured."}, "notes": ["BoltzTraP2 interpolated the bands from 5832 irreducible k-points. The sums over the Fermi surface are at 300 K, without spin–orbit coupling. The plasma frequency is Drude's, unscreened. All electrons are taken to have one mean free path λ, which isn't calculated. Correlations that make electrons heavier are left out."], "caution": "The crystal's structure or ground state is in some doubt; see the notes after the results.", "values": {"plasma_frequency_eV": 9.09, "rms_fermi_velocity_1e5_m_per_s": 12.7, "resistivity_times_mean_free_path_1e-16_ohm_m2": 7.99, "lowest_plasma_frequency_eV": 9.07, "highest_plasma_frequency_eV": 9.13, "resistivity_times_mean_free_path_along_best_axis_1e-16_ohm_m2": 7.82, "resistivity_times_mean_free_path_along_worst_axis_1e-16_ohm_m2": 8.07}, "structure": {"cell": {"a": 8.966, "c": 4.011}, "sites": [["Mg", "2a", 0, 0, 0], ["Ga", "8h", 0.3302, 0.3302, 0], ["Ga", "8i", 0.3343, 0, 0]], "relaxed_in": "r²SCAN", "starting_structure": "a calculated one from the Alexandria database"}, "ground_state": {"method": "r²SCAN", "program": "dft", "energy_above_hull_meV_per_atom": 119, "magnetic_order": "none"}, "notes_on_the_results": {"notes": ["The plasma frequency is 9.07 eV in the ab plane and 9.13 along c, with a root mean square of 9.09. On their own k-mesh, these sums have 0.35 states per eV and atom at the Fermi level.", "The resistivity times λ is 8.07 × 10⁻¹⁶ Ω m² in the ab plane and 7.82 along c, with a harmonic mean of 7.99.", "The remaining notes are on the crystal's structure and ground state.", "The crystal's relaxation moved far from the starting structure."]}, "run_times": {"this_property": ["r²SCAN single point with band energies (9 atoms, 320 k-points, bands at 78 k-points): 15 s on 4 vCPUs (AMD EPYC).", "r²SCAN single point with band energies, 12 runs (9 atoms, 320 k-points): from 7 s (bands at 134 k-points) to 38 s (bands at 2,112 k-points) on 16 vCPUs (AMD EPYC), summing to 3.9 min.", "BoltzTraP2, band interpolation and Boltzmann transport, 5 runs (9 atoms, 9 bands): from 11 s (78 irreducible k-points) to 49 s (2,112 irreducible k-points) on 4 vCPUs (AMD EPYC), summing to 1.7 min.", "BoltzTraP2, band interpolation and Boltzmann transport (9 atoms, 9 bands, 5,832 irreducible k-points): 3.5 min on 32 vCPUs (AMD EPYC).", "Together these used 3.0 vCPU-hours."]}}